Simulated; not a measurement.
{"fragment": "RhH(PF3)", "formula": "RhPHF3", "face": "RhAl(110)", "about": "Part of a network of reactions for the thermal atomic layer deposition of RhAl on itself. The slab was cut from the crystal at rev-vdW-DF2's lattice (a = 2.990 Å), and is 6.4 Å thick, with its lowest 50% of atoms held and Al and Rh outermost. In rev-vdW-DF2 it had the lowest surface energy of 8 endings of 5 low-index faces that aren't polar, each in its smallest cell, at chemical potentials midway between those of the film's equilibria with its two neighbouring solids. In rev-vdW-DF2's tests of this slab with Cl, CO and an adatom, a finer k-mesh than the energies' moved an energy of adsorption by up to 0.04 eV (2.3%), a wider cell (where the site was the same) by 0.009 eV (0.5%), and more held layers by 0.06 eV (3.7%), where the percentages are of those energies' mean size.", "method": "Plane-wave PAW DFT. rev-vdW-DF2 made the structures and vibrations, from starts that learned potentials proposed, and r²SCAN+rVV10, optB88-vdW and RPBE are single points on those structures. optB88-vdW is close kin to rev-vdW-DF2, so their agreement shows little, and RPBE has no dispersion, so it binds large fragments too weakly. A star marks what is adsorbed. Each fragment is alone in its cell on a clean face, where a film that grows is crowded and rough. Energies are electronic, with no zero-point energy unless they say so. The slab is Al32Rh32, with its lowest 32 atoms held, in a cell of 1.01 nm² by 25 Å, with a dipole correction. Its k-mesh is 2×2 shifted for structures and 3×3 for energies, which are extrapolated from a Gaussian smearing of 0.2 eV. Each energy had a search for lower electronic states. rev-vdW-DF2's also tested for a magnet, and the other methods have spin only where it found one. Free molecules and solids were relaxed in rev-vdW-DF2 too, in cells and meshes of their own, and each method has one cutoff for them and the slab. Atoms count as bonded within 1.22 times the sum of their covalent radii plus 0.1 Å, and hollows of different stacking aren't told apart. Wavenumbers are with the slab held still, so by the reduced mass the stretch of a bond to one of its atoms is too low, by up to about half where that atom is much the lighter.", "search": "The learned potential PET-MAD relaxed 64 starts, which were made by docking it at random sites. It then tried 32 changes to the lowest. Another learned potential relaxed 96 more starts. DFT relaxed 3 of the proposed structures.", "known_errors": ["Against 9 binding energies of H, O and small molecules on Ru, Rh and Ir, derived from measurements, the mean absolute error was 0.33 eV (29% of the mean size) in rev-vdW-DF2, 0.49 (43%) in r²SCAN+rVV10, 0.33 (29%) in optB88-vdW and 0.29 (25%) in RPBE. In rev-vdW-DF2, all of them were too strong. RPBE's error is mostly that of NH₃ and two alkanes, which it binds too weakly or not at all. In rev-vdW-DF2, 7 differences between them of over 0.2 eV (0.61 on average) were 25% off, and 100% had the right sign. So rev-vdW-DF2 missed our pass mark (0.2 eV and 25%, with differences under 50% off and 85% right in sign). Trends between faces are barely tested. No measured case had a halogen, a precursor or a large ligand, or was on Mo or a compound.", "In all 26 whole reactions that were checked against tabulated enthalpies (of metal halides, carbonyls and RuO₄), all four methods put the way from the gaseous precursor to the film too far uphill, by a mean 1.6 to 1.9 eV a molecule (47% to 57% of the mean size). Their spread doesn't show this error, and how it's shared among the steps is unknown.", "A random 75 early fragments were searched again, about three times as hard and from another seed. In rev-vdW-DF2 that found a state over 0.1 eV lower (3% of a mean formation energy) in 6 of them, by at most 0.8 eV. The larger ones among them had had about 50 to 65 starts on PET-MAD, where later ones have 112."], "first_starts_that_became_something_else_on_PET-MAD": {"RhH(PF2)* + F*": 7, "RhH(PF2)F*": 4, "RhH(PF)* + 2 F*": 2}, "formation_energy_eV": {"reaction": "Rh(solid) + 3 HF(g) + PH3(g) → RhH(PF3)* + 2.5 H2(g)", "rev-vdW-DF2": -2.9, "r²SCAN+rVV10": -3.31, "optB88-vdW": -3.08, "RPBE": -2.08, "range": "1.23 eV, 43% of their mean size (0.41 eV without RPBE)", "signs": "agree"}, "in_rev-vdW-DF2": {"bonded": "Rh to 2 Al and 2 Rh; H to 1 Rh", "bonds_to_the_slab_Å": {"Rh1–Al(s)": [2.39, 2.39], "Rh1–Rh(s)": [2.79, 2.94], "H6–Rh(s)": [1.71]}, "own_bonds_Å": {"Rh1–P3": 2.17, "F2–P3": 1.59, "P3–F4": 1.59, "P3–F5": 1.59, "Rh1–H6": 1.83}, "bader_charge_e": -1.06, "bader_charges_e": {"Rh1": -0.82, "F2": -0.81, "P3": 2.36, "F4": -0.81, "F5": -0.79, "H6": -0.19}, "work_function_eV": {"clean": 5.05, "with_it": 5.24}, "d_band_centre_of_the_bonded_atoms_when_clean_eV": -1.61, "largest_move_of_a_slab_atom_Å": 0.1, "wavenumbers_cm-1": "30 43 45 92 117 127 183 206 265 329 354 427 490 784 798 798 1036 1432", "poses_and_their_eV_above_it_on_the_structures_mesh": [["Rh to 2 Al and 2 Rh; H to 1 Rh", 0.0], ["Rh to 2 Al and 2 Rh; P to 1 Rh; H to 1 Rh", 0.31]], "structure_Å": "Rh1 0.00 0.00 1.74; F2 -1.64 2.63 2.97; P3 -1.48 1.05 2.92; F4 -3.03 0.68 2.97; F5 -1.20 0.85 4.47; H6 1.48 -1.05 1.57; Al(s) 0.82 1.35 -0.06; Al(s) -1.00 -1.22 -0.06; Rh(s) 1.70 -1.20 -0.11; Rh(s) -1.84 1.30 -0.15"}, "run_times": ["a search for a fragment's poses with the learned potential PET-MAD (70 atoms): 207 s on 16 vCPUs (AMD EPYC).", "relaxations with a learned potential, and not DFT (70 atoms): 20 s on one shared H100.", "rev-vdW-DF2 relaxation of a slab, 4 runs (64 to 70 atoms): 21 to 78 s each on 16 vCPUs (AMD EPYC).", "rev-vdW-DF2 single point on a slab, with a search for lower electronic states, 3 runs (64 to 70 atoms): 12 to 153 s each on 16 vCPUs (AMD EPYC).", "r²SCAN+rVV10 single point on a slab, with a search for lower electronic states, 2 runs (64 to 70 atoms): 72 to 82 s each on 16 vCPUs (AMD EPYC).", "optB88-vdW single point on a slab, with a search for lower electronic states, 2 runs (64 to 70 atoms): 21 to 25 s each on 16 vCPUs (AMD EPYC).", "RPBE single point on a slab, with a search for lower electronic states, 2 runs (64 to 70 atoms): 18 to 23 s each on 16 vCPUs (AMD EPYC).", "rev-vdW-DF2 force constants of an adsorbate by finite differences in the DFT code (70 atoms): 311 s on 16 vCPUs (AMD EPYC)."]}